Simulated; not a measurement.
{"formula": "TlAgTeO3", "space_group": "Iba2", "property": "core-level binding energy in X-ray photoemission", "of": {"line": "Te 3d5/2"}, "method": {"name": "HSE06 without the valence electrons' spin–orbit coupling, with a core electron taken out of one atom in a supercell of 48 atoms, and the valence electrons relaxed (ΔSCF)", "program": "dft", "known_error": "In our tests without moments, this calculation in HSE06 put 15 measured lines of elements past Ti too low by 0.4 to 2.8 eV, so only differences between one element's crystals should be set against measurements."}, "notes": ["The hole leaves the supercell charged. The DFT code adds 0.41 eV for its periodic images, with the electrons' permittivity of 5.3 to 5.5 that it gives in r²SCAN.", "Counted from the valence band's top, an energy tells as much of that top as of the atom's charge, and a spectrum that is counted from the Fermi level would lie higher.", "The energies are the calculation's own, with no measured line to set their scale. In the supercell, the DFT code's search for a lower state of the electrons was off. Satellites, vibrations and surfaces are left out.", "The remaining notes are on the crystal's structure and ground state.", "r²SCAN+rVV10 puts Cu's and Ag's filled d levels too high, so such a compound's gap is typically 0.8 to 1.5 eV too narrow, and can close.", "With spin–orbit coupling a gap in r²SCAN+rVV10 is usually too narrow, so it needn't be nearer the real one than the gap without."], "caution": "The crystal's structure or ground state is in some doubt; see the notes after the results.", "values": {"binding_energy_from_the_valence_band_top_eV": 570.89, "counted_from": "the valence band's top"}, "structure": {"cell": {"a": 11.119, "b": 14.885, "c": 5.036}, "sites": [["Tl", "8c", 0.1172, 0.0915, 0], ["Ag", "8c", 0.1138, 0.2385, 0.4719], ["Te", "8c", 0.133, 0.3961, 0.9539], ["O", "8c", 0.1082, 0.2721, -0.0046], ["O", "8c", 0.1532, 0.3941, 0.5825], ["O", "8c", 0.2019, 0.0995, 0.536]], "relaxed_in": "r²SCAN+rVV10", "starting_structure": "a calculated one from the Materials Project"}, "ground_state": {"method": "r²SCAN+rVV10", "program": "dft", "energy_above_hull_meV_per_atom": 50, "magnetic_order": "none"}, "notes_on_the_results": {"notes": ["The same calculation in plain r²SCAN gives 574.00 eV. Part of that difference is the core's own, and alike in all of the element's crystals.", "The remaining notes are on the crystal's structure and ground state.", "The ground state's band edges weren't searched for again with spin–orbit coupling, so its gap with that may be too wide."]}, "run_times": {"this_property": ["HSE06 single point (24 atoms, 18 k-points): 49 s on 16 vCPUs (AMD EPYC).", "r²SCAN DFPT permittivity and Born charges with their ground state (24 atoms, 48 k-points, further k-points of its own for the field's response): 47 s on 16 vCPUs (AMD EPYC).", "pydefect, image-charge correction: 2 s on 4 vCPUs (AMD EPYC).", "HSE06 ΔSCF core-level binding energy from a ground state and a spin-polarised core-hole run (48 atoms, 9 k-points): 29 min on 32 vCPUs (Intel Xeon).", "r²SCAN+rVV10 single point (24 atoms, 18 k-points): 37 s on 4 vCPUs (Intel Xeon).", "r²SCAN single point (24 atoms, 18 k-points): 14 s on 4 vCPUs (AMD EPYC).", "r²SCAN ΔSCF core-level binding energy from a ground state and a spin-polarised core-hole run (48 atoms, 9 k-points): 3.0 min on 16 vCPUs (Intel Xeon).", "Together these used 17 vCPU-hours."]}}